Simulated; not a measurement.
{"formula": "Hf3TiO8", "space_group": "P-1", "property": "Raman spectrum", "method": {"name": "harmonic modes at Γ, from force constants, Born charges and Raman tensors by perturbation theory in r²SCAN, with Placzek's formula for a powder's areas at 532 nm and 300 K, off resonance", "program": "The DFT code, with our own scripts for the modes, their symmetries and their areas", "known_error": "In our tests on 40 insulators, half of 110 measured Raman lines were met within 1.4%, and nine in ten within 7%; the line of largest area was the one that is measured strongest in 8 of 10 crystals (whose spectra we took from memory), and no efficiency was set against a measured one."}, "notes": ["Strongest means of largest area. Widths aren't calculated, and a narrow line may stand taller.", "Only a few kinds of bond are examined in naming a mode's motion, so it may also stretch others.", "The values leave out spin–orbit coupling.", "The remaining notes are on the crystal's structure and ground state.", "In a wide-gap oxide of Ti, V, Nb, Ta, Mo or W, the gap in r²SCAN is typically 0 to 15% below the measured edge of absorption, by our tests."], "caution": "Some of these results are doubtful; see the notes after them.", "structure": {"cell": {"a": 5.044, "b": 5.26, "c": 10.203, "alpha": 90.66, "beta": 90.83, "gamma": 99.17}, "sites": [["Hf", "2i", 0.2154, 0.2859, 0.4804], ["Hf", "2i", 0.2183, 0.2916, 0.9786], ["Hf", "2i", 0.2201, 0.794, 0.7704], ["Ti", "2i", 0.2484, 0.7938, 0.2731], ["O", "2i", 0.0391, 0.0346, 0.6243], ["O", "2i", 0.0505, 0.0217, 0.1219], ["O", "2i", 0.0613, 0.533, 0.6248], ["O", "2i", 0.0633, 0.5293, 0.1342], ["O", "2i", 0.4273, 0.6471, 0.407], ["O", "2i", 0.426, 0.6567, 0.9168], ["O", "2i", 0.4337, 0.137, 0.3383], ["O", "2i", 0.4449, 0.16, 0.8323]], "relaxed_in": "r²SCAN", "starting_structure": "an ordered model of a disordered alloy, made by putting other elements into a structure from the Materials Project or the Crystallography Open Database and relaxing it with the learned potential PET-OMat"}, "values": {"lines_allowed_by_symmetry": 36, "strongest_line_cm-1": 139, "strongest_line_percent_of_area": 15, "strongest_line_efficiency_1e-9_per_cm_per_sr": 220, "total_efficiency_1e-9_per_cm_per_sr": 1500, "lines": [{"frequency_cm-1": 99, "symmetry": "Ag", "area_percent_of_strongest": 14, "kinetic_energy_and_motion": "Hf 75%"}, {"frequency_cm-1": 107, "symmetry": "Ag", "area_percent_of_strongest": 15, "kinetic_energy_and_motion": "O 59%, Hf 34%"}, {"frequency_cm-1": 115, "symmetry": "Ag", "area_percent_of_strongest": 6, "kinetic_energy_and_motion": "Hf 64%, O 32%"}, {"frequency_cm-1": 130, "symmetry": "Ag", "area_percent_of_strongest": 12, "kinetic_energy_and_motion": "Hf 89%"}, {"frequency_cm-1": 139, "symmetry": "Ag", "area_percent_of_strongest": 100, "kinetic_energy_and_motion": "Hf 80%"}, {"frequency_cm-1": 146, "symmetry": "Ag", "area_percent_of_strongest": 7, "kinetic_energy_and_motion": "Hf 95%"}, {"frequency_cm-1": 163, "symmetry": "Ag", "area_percent_of_strongest": 27, "kinetic_energy_and_motion": "Hf 58%, O 29%"}, {"frequency_cm-1": 176, "symmetry": "Ag", "area_percent_of_strongest": 12, "kinetic_energy_and_motion": "Hf 90%"}, {"frequency_cm-1": 190, "symmetry": "Ag", "area_percent_of_strongest": 15, "kinetic_energy_and_motion": "Hf 92%"}, {"frequency_cm-1": 202, "symmetry": "Ag", "area_percent_of_strongest": 4, "kinetic_energy_and_motion": "Hf 62%, O 37%"}, {"frequency_cm-1": 213, "symmetry": "Ag", "area_percent_of_strongest": 13, "kinetic_energy_and_motion": "O 73%"}, {"frequency_cm-1": 241, "symmetry": "Ag", "area_percent_of_strongest": 9, "kinetic_energy_and_motion": "Hf 58%, O 41%"}, {"frequency_cm-1": 274, "symmetry": "Ag", "area_percent_of_strongest": 20, "kinetic_energy_and_motion": "O 61%, Ti 33%"}, {"frequency_cm-1": 297, "symmetry": "Ag", "area_percent_of_strongest": 35, "kinetic_energy_and_motion": "O 56%, Ti 25%, Hf 20%"}, {"frequency_cm-1": 301, "symmetry": "Ag", "area_percent_of_strongest": 16, "kinetic_energy_and_motion": "O 78%, Ti 16%"}, {"frequency_cm-1": 313, "symmetry": "Ag", "area_percent_of_strongest": 9, "kinetic_energy_and_motion": "O 74%"}, {"frequency_cm-1": 330, "symmetry": "Ag", "area_percent_of_strongest": 9, "kinetic_energy_and_motion": "O 85%"}, {"frequency_cm-1": 338, "symmetry": "Ag", "area_percent_of_strongest": 15, "kinetic_energy_and_motion": "Ti 42%, O 36%, Hf 21%"}, {"frequency_cm-1": 356, "symmetry": "Ag", "area_percent_of_strongest": 13, "kinetic_energy_and_motion": "O 76%, Ti 21%"}, {"frequency_cm-1": 381, "symmetry": "Ag", "area_percent_of_strongest": 17, "kinetic_energy_and_motion": "O 81%"}, {"frequency_cm-1": 404, "symmetry": "Ag", "area_percent_of_strongest": 17, "kinetic_energy_and_motion": "O 91%"}, {"frequency_cm-1": 407, "symmetry": "Ag", "area_percent_of_strongest": 15, "kinetic_energy_and_motion": "O 96%"}, {"frequency_cm-1": 460, "symmetry": "Ag", "area_percent_of_strongest": 8, "kinetic_energy_and_motion": "O 94%; stretches Ti–O"}, {"frequency_cm-1": 484, "symmetry": "Ag", "area_percent_of_strongest": 9, "kinetic_energy_and_motion": "O 95%"}, {"frequency_cm-1": 495, "symmetry": "Ag", "area_percent_of_strongest": 41, "kinetic_energy_and_motion": "O 98%"}, {"frequency_cm-1": 513, "symmetry": "Ag", "area_percent_of_strongest": 12, "kinetic_energy_and_motion": "O 99%"}, {"frequency_cm-1": 517, "symmetry": "Ag", "area_percent_of_strongest": 13, "kinetic_energy_and_motion": "O 98%"}, {"frequency_cm-1": 554, "symmetry": "Ag", "area_percent_of_strongest": 6, "kinetic_energy_and_motion": "O 99%"}, {"frequency_cm-1": 564, "symmetry": "Ag", "area_percent_of_strongest": 16, "kinetic_energy_and_motion": "O 99%"}, {"frequency_cm-1": 577, "symmetry": "Ag", "area_percent_of_strongest": 6, "kinetic_energy_and_motion": "O 99%"}, {"frequency_cm-1": 601, "symmetry": "Ag", "area_percent_of_strongest": 14, "kinetic_energy_and_motion": "O 99%"}, {"frequency_cm-1": 642, "symmetry": "Ag", "area_percent_of_strongest": 25, "kinetic_energy_and_motion": "O 98%"}, {"frequency_cm-1": 669, "symmetry": "Ag", "area_percent_of_strongest": 33, "kinetic_energy_and_motion": "O 98%"}, {"frequency_cm-1": 735, "symmetry": "Ag", "area_percent_of_strongest": 69, "kinetic_energy_and_motion": "O 98%; stretches Ti–O"}, {"frequency_cm-1": 779, "symmetry": "Ag", "area_percent_of_strongest": 19, "kinetic_energy_and_motion": "O 98%"}, {"frequency_cm-1": 784, "symmetry": "Ag", "area_percent_of_strongest": 8, "kinetic_energy_and_motion": "O 88%"}], "optical_modes_by_where_symmetry_allows_them": {"Raman": "36Ag", "infrared": "33Au"}, "mean_electronic_permittivity": 5.04}, "ground_state": {"method": "r²SCAN", "program": "dft", "energy_above_hull_meV_per_atom": 27, "magnetic_order": "none"}, "notes_on_the_results": {"notes": ["The line at 735 cm⁻¹ is 69% as strong as the strongest, so the calculation's error could make them change places.", "In the vibration at 139 cm⁻¹, with the largest move of an atom taken as 0.1 Å, the first-order changes of length include −0.07 to +0.09 Å for Ti–O (1.87 to 2.11 Å long, and changing most at 2.08) and −0.06 to +0.07 Å for Hf–O (2.01 to 2.28 Å long, and changing most at 2.24).", "A separate calculation of its harmonic spectrum, by frozen waves, found no imaginary mode at its own wavevectors."]}, "run_times": {"this_property": ["r²SCAN DFPT Γ-point phonons, permittivity and Born charges with their ground state (24 atoms, 40 k-points, further k-points of its own for the field's response): 3.3 min on 16 vCPUs (Intel Xeon).", "r²SCAN DFPT Raman tensors and χ⁽²⁾ with their ground state (24 atoms, 18 k-points, 32-point k-mesh for the density and further k-points of its own for the field's response): 2.8 min on 16 vCPUs (AMD EPYC).", "Together these used 97 vCPU-minutes."]}}